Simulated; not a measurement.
{"formula": "K2U2TiTe6", "space_group": "C2/m", "property": "orbital make-up of the electronic states", "method": {"name": "r²SCAN+rVV10, with Löwdin's projections of the states", "program": "our DFT code", "known_error": "In our tests on 61 crystals, our DFT code and VASP agreed within 0.05 eV on a centre and 1 point on a share nine times in ten, but another choice of orbitals often changes a share by 10 to 60% of itself, and typically moves a centre by 0.1 eV, or by 0.3 for an early metal's d and 0.7 for a metal's p."}, "notes": ["Our DFT code projects the states on free atoms' orbitals, made orthogonal by Löwdin's method, and our own script averages over energy, so counts and shares are approximate.", "A shell's centre is the mean energy of the middle 80% of its filled states, over all its element's atoms, and its marks are the means around their 10% and 90% points. Its count includes its share of the bonds, so a formally empty shell has one too.", "Energies are from the Fermi level, and states are counted down to −12 eV, or −17 for K 3p, U 6d, Ti 3d, Te 5s and Te 5p. A shell may have gaps between its marks, so its centre is a mean and needn't be a level. Weight in a distant band can pull a mark far out, and the centre too.", "In reality the 5f states of U are much changed by spin–orbit coupling and by correlation, which are left out, so their figures are only a rough guide.", "Densities of states are of both spins, and are converged to about 5%, except beside narrow peaks and in dips. Those at the Fermi level are averaged over about 0.1 eV, so beside a steep edge they take in its tail.", "The empty d shell of K isn't projected on, though those of Ca, Sr and Ba are. So the other atoms' figures take in part of that weight, and can read up to about a fifth higher than they would beside one of those three.", "The rest of the states lies in shells that aren't named, such as most elements' outer s, or in no orbital, as between the atoms. Most metals' empty p shells aren't projected on, so their neighbours' counts and shares take in part of that weight.", "The d shell of U is wide enough to take in part of the neighbours' states, so its weight in the filled states and at the Fermi level can be too high.", "These states are calculated without spin–orbit coupling, which would split Te 5p.", "The remaining notes are on the crystal's structure and ground state.", "A partly filled 5f shell has several states in r²SCAN, and a calculation can end in one that is up to 0.1 eV per atom above the lowest, with another gap and another ranking of the magnetic orders. In our tests, r²SCAN's volumes for metals with moments on uranium ran from 4% too small to 7% too large.", "DFT can miss strong correlation in the 5f bands of uranium, so the real states at the Fermi level may be quite different.", "r²SCAN+rVV10 can give a metal moments that are too large, or that the real one lacks, and can choose the wrong order."], "caution": "The crystal's structure or ground state is in some doubt; see the notes after the results.", "structure": {"cell": {"a": 7.467, "b": 12.811, "c": 8.723, "beta": 107.49}, "sites": [["K", "4g", 0, 0.1737, 0], ["U", "4h", 0, 0.3316, 0.5], ["Ti", "2c", 0, 0, 0.5], ["Te", "4i", 0.2403, 0, 0.294], ["Te", "8j", 0.232, 0.1542, 0.7097]], "relaxed_in": "r²SCAN+rVV10", "starting_structure": "a calculated one from the Alexandria database"}, "values": {"filled_shells": {"K 3p": {"electrons_per_atom": 6.0, "centre_eV": -14.74, "lower_mark_eV": -14.8, "upper_mark_eV": -14.7}, "U 6d": {"electrons_per_atom": 2.3, "centre_eV": null, "lower_mark_eV": null, "upper_mark_eV": -1.5}, "U 5f": {"electrons_per_atom": 3.0, "centre_eV": -0.78, "lower_mark_eV": -2.1, "upper_mark_eV": -0.3}, "Ti 3d": {"electrons_per_atom": 2.7, "centre_eV": -1.95, "lower_mark_eV": -4.3, "upper_mark_eV": -0.3}, "Te 5s": {"electrons_per_atom": 1.7, "centre_eV": -11.0, "lower_mark_eV": -11.5, "upper_mark_eV": -9.9}, "Te 5p": {"electrons_per_atom": 4.6, "centre_eV": -2.62, "lower_mark_eV": -3.9, "upper_mark_eV": -1.5}}, "states_at_the_fermi_level_per_eV_per_atom": 0.32, "mean_states_per_eV_per_atom_in_ranges_from_the_fermi_level": {"−1.5 to 0 eV": 0.52, "−0.3 to 0 eV": 0.38, "0 to 0.3 eV": 0.44, "0 to 1.5 eV": 0.83}, "shares_at_the_fermi_level_percent": {"U 5f": 47, "Ti 3d": 26, "Te 5p": 18, "U 6d": 6, "the rest": 2}, "states_at_the_fermi_level_per_eV_per_atom_of_its_element": {"U 6d": 0.11, "U 5f": 0.83, "Ti 3d": 0.92, "Te 5s": 0.002, "Te 5p": 0.11}}, "ground_state": {"method": "r²SCAN+rVV10", "program": "our DFT code", "energy_above_hull_meV_per_atom": 48, "magnetic_order": "ferromagnetic", "kind_of_order_is_decided_in_this_method": false}, "notes_on_the_results": {"notes": ["Part of U 6d lies far down, among the s bands, which pull its lower mark down to −11.0 eV, and can pull its centre too, which comes out at −3.70 eV, so neither is given as a value.", "Within 1.5 eV of the Fermi level the density of states, per eV and atom and averaged over about 0.1 eV, is highest (2.15) at +1.00 eV. It stays above half of that from +0.83 to +1.23 eV. Within 1.5 eV of the Fermi level it is lowest (0.047) at −0.90 eV.", "The remaining notes are on the crystal's structure and ground state.", "The ground state's moments on uranium are the spins alone, without the orbital moments that spin–orbit coupling brings. The real moments on uranium, and their order, may be quite different, and in many such metals they vanish.", "The magnetic order is undecided, since the lowest states are too close to rank with confidence.", "Spin–orbit coupling takes the ground state's density of states at the Fermi level from 0.32 to 0.39 per eV per atom."]}, "run_times": {"this_property": ["Our DFT code, r²SCAN+rVV10 single point with density of states (11 atoms, 180 k-points, 968-point k-mesh for the density of states, spin-polarised): 2.8 min on 16 vCPUs (Intel Xeon)."]}}